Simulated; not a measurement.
{"formula": "AgCdInSe3", "space_group": "Cm", "property": "point defect", "of": {"defect": "In on Cd's site"}, "method": {"name": "DD-RSH-CAM supercell at one k-point, with the atoms held where r²SCAN+rVV10 left them after a search in PBEsol, and corrected for its size", "program": "VASP 6.6.1, with our DFT code for the band gap and the permittivities, and pydefect 0.10.1 for the correction", "known_error": "This sort of defect wasn't checked systematically, but donors' levels deeper than 0.1 eV were 0.4 eV from measured ones on average, and anion vacancies' 0.2 eV."}, "notes": ["Those differ slightly, which adds to the error of any difference between the runs, and can by itself fail a check.", "A shallow level's depth isn't the hybrid's own, since the model takes its mass and permittivity from the study in r²SCAN.", "The remaining notes are on the crystal's structure and ground state.", "r²SCAN+rVV10 puts Cu's and Ag's filled d levels too high, so such a compound's gap is typically 0.6 to 1.1 eV too narrow, and can close."], "caution": "Some of these results are doubtful; see the notes after them.", "values": {"host_band_gap_eV": 1.1, "stable_charges": [1, 0], "transition_levels": [{"charges": "+1/0", "above_valence_band_eV": 1.08, "below_conduction_band_eV": 0.01, "kind": "shallow donor"}]}, "structure": {"cell": {"a": 14.222, "b": 4.262, "c": 6.125, "beta": 115.62}, "sites": [["Ag", "2a", 0, 0, 0], ["Cd", "2a", 0.3344, 0, 0.3319], ["In", "2a", 0.6626, 0, 0.6458], ["Se", "2a", 0.1652, 0, 0.9042], ["Se", "2a", 0.4988, 0, 0.2459], ["Se", "2a", 0.831, 0, 0.5826]], "relaxed_in": "r²SCAN+rVV10", "starting_structure": "a calculated one, made by putting other elements into a structure from the Materials Project or the Crystallography Open Database and relaxing it with the learned potential PET-OMat"}, "ground_state": {"method": "r²SCAN+rVV10", "program": "our DFT code", "energy_above_hull_meV_per_atom": 14, "magnetic_order": "none"}, "notes_on_the_results": {"notes": ["Charges from +1 to −1 were calculated, in a supercell of 48 atoms whose images lie 10.5 Å apart. There, at one mean-value k-point, away from Γ, VASP relaxed ten defect structures with PBEsol, and then, with r²SCAN+rVV10, the best at each charge that the defect held. A relaxation stops, often at its first step in the second functional, once it is predicted to gain under 4 meV more in the first or 8 meV in the second, and that gain is counted. One that runs out of steps may have up to 50 meV left. The size correction (after Kumagai and Oba) uses a static permittivity of 10.0 to 11.1 by axis, from our DFT code's perturbation theory with r²SCAN. That functional gives this crystal a direct gap of only 0.22 eV, so the permittivity is a rough one, from a coarse k-mesh that avoids the points of high symmetry.", "VASP then ran DD-RSH-CAM on two of the defect's structures and on the perfect cell, with the atoms held. Those are the states that were stable in r²SCAN or might become so, and the hybrid hasn't tested any other charge. The valence-band top is the perfect cell's highest level, moved by r²SCAN's step from its k-point to the true top, and the gap of 1.1 eV is DD-RSH-CAM's by our DFT code. DD-RSH-CAM's share of exact exchange falls from 100% at short range to 12% at long range, which is the inverse of the crystal's electronic permittivity, and is half way between at 0.4 Å.", "As the Fermi level rises through the gap, the defect's charge goes from +1 to 0. (+1/0) is shallow: no deeper state of its electron was found, and a hydrogen-like model with a calculated band mass of 0.09 free-electron masses binds it by roughly 0.011 eV. No negative state was found to be stable in the gap.", "Counting from the valence-band top, the study from r²SCAN+rVV10's energies, in HSE06's gap of 0.7 eV, has (+1/0) shallow, about 0.011 eV from the conduction-band bottom by a hydrogen-like model.", "At a charge of +1, it has 4 Se at 2.58 to 2.64 Å, where Cd had 4 Se at 2.61 to 2.68 Å.", "With so narrow a gap in r²SCAN the bands are far from parabolic, so the band mass is rough, and so is a shallow level's depth. Only the nearest neighbours are listed, so longer bonds may be left out."]}, "run_times": {"this_property": ["Our DFT code, r²SCAN DFPT permittivity and Born charges with their ground state (6 atoms, 243 k-points, further k-points of its own for the field's response): 3.5 min on 4 vCPUs (Intel Xeon 6975P-C).", "Our DFT code, RPA@r²SCAN dielectric matrix at one q-point with its ground state (6 atoms, 6 k-points, 698 empty bands, 150 eV screening cutoff): 18 s on 16 vCPUs (AMD EPYC).", "Our DFT code, DD-RSH-CAM single point (6 atoms, 135 k-points): 3.2 min on 16 vCPUs (AMD EPYC).", "Our DFT code, DD-RSH-CAM's screened stand-in single point with band energies (6 atoms, 135 k-points, bands at 1 k-point): 2.8 min on 16 vCPUs (AMD EPYC).", "Our DFT code, r²SCAN single point, 2 runs (6 atoms): 9 s (60 k-points) and 12 s (243 k-points) on 4 vCPUs.", "Our DFT code, r²SCAN single point with band energies, 4 runs (6 atoms, 135 k-points): from 10 s (bands at 5 k-points) to 32 s (bands at 205 k-points) on 4 vCPUs, summing to 80 s.", "Our DFT code, HSE06 single point with band energies, 2 runs (6 atoms, 135 k-points): 2.5 min (bands at 1 k-point) and 3.6 min (bands at 5 k-points) on 16 vCPUs (AMD EPYC).", "Our DFT code, HSE06 single point (6 atoms, 135 k-points): 2.6 min on 16 vCPUs (AMD EPYC).", "Our DFT code, r²SCAN DFPT permittivity and Born charges with their ground state (6 atoms, 48 k-points): 3.6 min on 4 vCPUs (AMD EPYC).", "Our DFT code, r²SCAN DFPT Γ-point phonons with their ground state (6 atoms, 48 k-points): 4.3 min on 16 vCPUs (AMD EPYC).", "pydefect, finite-size charge corrections, 13 runs: 2 to 3 s each on 4 vCPUs, summing to 32 s.", "Its runs, timed or not, include those on the perfect crystal, and the semilocal search for the defect's structures."]}}